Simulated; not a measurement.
{"formula": "La3Pt", "space_group": "Cmcm", "property": "relaxed structure and formation energy", "method": {"name": "r²SCAN", "program": "our DFT code", "known_error": "On alloys and other crystals with few anions or none in our tests, it missed measured formation enthalpies by 0.05 eV per atom and volumes by 1.5% on average. Its competing phases and elements may have used any of our builds. Put on one zero, their energies agreed within 0.13 meV per atom in nine of ten, but about one magnetic run in fifty ended in another state."}, "notes": ["A learned potential took the relaxation's first steps, and DFT finished it. No distortion of lower symmetry was looked for, except any that an order of spins or orbitals brings, so the crystal may be unstable against one.", "The values with spin–orbit coupling rest on a further run, with no atom moved and the spins started along c. All the others leave it out. In our tests on six compounds, our DFT code and VASP differed by 0.01 eV per atom on average in the coupling's effect on the formation energy.", "The hull is built from a list of measured and predicted phases of these elements, in the same method. Most of those were relaxed by a learned potential and then loosely by DFT, which in a few left the potential's cell as it was.", "In our tests the cohesive energies of 22 transition metals missed by 0.4 eV per atom on average, and a compound carries its elements' errors in proportion.", "The states at the Fermi level are averaged over about 0.1 eV.", "A label such as La1 counts that element's sites, in the structure's order.", "The formation energy is relative to double hcp La and fcc Pt."], "caution": "Some of these results are doubtful; see the notes after them.", "values": {"formation_energy_eV_per_atom": -0.662, "energy_above_hull_meV_per_atom": 41, "cohesive_energy_eV_per_atom": 5.03, "band_gap_eV": 0.0, "states_at_fermi_level_per_eV_per_atom": 1.32, "unenhanced_sommerfeld_coefficient_mJ_per_K2_per_mol_of_atoms": 3.11, "density_g_per_cm3": 7.84, "volume_Å3_per_atom": 32.38, "magnetic_order": "ferrimagnetic", "kind_of_order_is_decided_in_this_method": false, "net_moment_μB_per_formula_unit": 0.04, "formation_energy_with_spin_orbit_eV_per_atom": -0.651, "band_gap_with_spin_orbit_eV": 0.0, "states_at_fermi_level_with_spin_orbit_per_eV_per_atom": 1.3, "dimensions_of_bonding": 3, "is_polar": false, "nearest_neighbours_Å": {"La–Pt": 2.98}, "neighbours": {"La1": "3 Pt (2 at 3.06 and 1 at 3.94 Å, the nearest two 81° apart) and 12 La at 3.89 to 3.98 Å", "La2": "3 Pt (2 at 2.98 and 1 at 3.65 Å, the nearest two 84° apart) and 11 La at 3.64 to 3.98 Å", "Pt": "9 La (6 at 2.98 to 3.06 and 3 at 3.65 to 3.94 Å)"}, "shortest_distances_of_other_pairs_Å": {"Pt–Pt": 3.98}, "lowest_mixture_of_other_formulas": [{"formula": "La7Pt3", "space_group": "P6_3mc", "share_of_atoms": 0.833, "formation_energy_eV_per_atom": -0.844, "structure_is_from": "the Materials Project"}, {"formula": "La", "share_of_atoms": 0.167}], "energy_above_that_mixture_meV_per_atom": 41}, "structure": {"cell": {"a": 3.983, "b": 12.515, "c": 10.394}, "sites": [["La", "4c", 0, 0.0856, 0.25], ["La", "8f", 0, 0.359, 0.0649], ["Pt", "4c", 0, 0.7708, 0.25]], "relaxed_in": "r²SCAN", "before_relaxation": {"source": "a calculated one from the Alexandria database", "space_group": "Cmcm", "cell": {"a": 3.966, "b": 12.304, "c": 10.31}, "sites": [["La", "4c", 0, 0.0819, 0.25], ["La", "8f", 0, 0.3614, 0.0609], ["Pt", "4c", 0, 0.7722, 0.25]]}}, "notes_on_the_results": {"notes": ["Another structure of this formula, one built by analogy with a form of La₃Ni, in space group Pnma, lies 32 meV per atom below the crystal. That structure has a formation energy of −0.694 eV per atom and 32.2 Å³ per atom, and is listed with 16 atoms in its primitive cell. On its own mesh of k-points, that structure's gap is zero in r²SCAN.", "The magnetic order is undecided, since a rougher run with opposed spins, which are slight within the atomic spheres, ended near or below parallel spins and wasn't followed up. DFT often gives a metal weak moments that the real one lacks, so this one's may not be real."]}, "run_times": {"relaxation_and_ground_state": ["The learned potential PET-MAD, first guess at the structure, which DFT may not use (8 atoms): 11 s on 4 vCPUs (AMD EPYC).", "Our DFT code, r²SCAN single point, 10 runs (8 atoms): from 16 s (144 k-points, light settings) to 2.5 min (144 k-points, spin-polarised, light settings) on 4 vCPUs (Intel Xeon), summing to 11 min.", "Our DFT code, r²SCAN single point, 2 runs (8 atoms, spin-polarised): 35 s (432 k-points) and 41 s (144 k-points, light settings) on 16 vCPUs.", "Our DFT code, r²SCAN relaxation, 2 runs (8 atoms, 180 k-points): 32 s (7 steps) and 66 s (spin-polarised, 8 steps) on 16 vCPUs.", "Our DFT code, r²SCAN single point with band energies (8 atoms, 432 k-points, bands at 168 k-points, spin-polarised): 2.5 min on 16 vCPUs (Intel Xeon).", "Our DFT code, r²SCAN single point with density of states (8 atoms, 96 k-points, 768-point k-mesh for the density of states, spin-polarised): 24 s on 16 vCPUs (AMD EPYC).", "Our DFT code, r²SCAN+SOC single point with density of states (8 atoms, 96 k-points, 768-point k-mesh for the density of states): 71 s on 16 vCPUs (AMD EPYC).", "Together these used 2.6 vCPU-hours."]}}